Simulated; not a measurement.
{"formula": "Zn4MnTe5", "space_group": "Cm", "property": "infrared spectrum", "method": {"name": "r²SCAN+rVV10, from the harmonic vibrations at Γ and the Born charges, with those charges from Berry phases, and with the electronic permittivity in PBEsol+U (U = 3.9 eV on Mn)", "program": "dft", "known_error": "In our tests of r²SCAN on 200 measured infrared and Raman lines of 41 crystals, half of the frequencies were within 1.6% and nine in ten within 7%, soft ones worst, but no intensity was compared with a measurement; none of those tests was on a magnet."}, "notes": ["By symmetry, the optical modes are 18A′ + 9A″, seen in both Raman and infrared spectra.", "Only a few kinds of bond are examined in naming a mode's motion, so it may also stretch others.", "The magnetic order has less symmetry than the atoms, and the modes are averaged over its domains, so any splitting that it causes is left out.", "The lines are at their harmonic, transverse frequencies. Stability away from Γ wasn't calculated. Intensities are areas, averaged over directions and for a mole of the formula as it's written. A relative one has the largest as 100. Brackets give the direction of the field that is absorbed. Only the main shares of the kinetic energy are given.", "The values leave out spin–orbit coupling.", "The remaining notes are on the crystal's structure and ground state.", "Without a U, the gap in r²SCAN+rVV10 of a compound with moments on an open d shell can be several times too narrow.", "With spin–orbit coupling a gap in r²SCAN+rVV10 is usually too narrow, so it needn't be nearer the real one than the gap without.", "r²SCAN+rVV10 can choose the wrong magnetic order, or give one to a crystal that really has none."], "caution": "Some of these results are doubtful; see the notes after them.", "values": {"infrared_active_lines": 27, "strongest_line_cm-1": 178, "its_intensity_km_per_mol": 263, "total_intensity_km_per_mol": 1329, "highest_polar_longitudinal_frequency_cm-1": 214, "lines": [{"frequency_cm-1": 45, "symmetry": "A″ (∥ b)", "relative_intensity": 0, "raman_active": true, "kinetic_energy": "Te 65%, Mn 20%, Zn 16%"}, {"frequency_cm-1": 49, "symmetry": "A″ (∥ b)", "relative_intensity": 0, "raman_active": true, "kinetic_energy": "Te 59%, Zn 39%"}, {"frequency_cm-1": 50, "symmetry": "A″ (∥ b)", "relative_intensity": 0, "raman_active": true, "kinetic_energy": "Te 59%, Zn 41%"}, {"frequency_cm-1": 50, "symmetry": "A″ (∥ b)", "relative_intensity": 0, "raman_active": true, "kinetic_energy": "Te 60%, Zn 36%"}, {"frequency_cm-1": 57, "symmetry": "A′ (⊥ b)", "relative_intensity": 0, "raman_active": true, "kinetic_energy": "Te 59%, Zn 37%"}, {"frequency_cm-1": 63, "symmetry": "A′ (⊥ b)", "relative_intensity": 0, "raman_active": true, "kinetic_energy": "Te 60%, Zn 25%"}, {"frequency_cm-1": 67, "symmetry": "A′ (⊥ b)", "relative_intensity": 0, "raman_active": true, "kinetic_energy": "Te 56%, Zn 43%"}, {"frequency_cm-1": 70, "symmetry": "A′ (⊥ b)", "relative_intensity": 0, "raman_active": true, "kinetic_energy": "Te 57%, Zn 34%"}, {"frequency_cm-1": 108, "symmetry": "A′ (⊥ b)", "relative_intensity": 0, "raman_active": true, "kinetic_energy": "Te 75%, Zn 25%"}, {"frequency_cm-1": 112, "symmetry": "A′ (⊥ b)", "relative_intensity": 0, "raman_active": true, "kinetic_energy": "Te 75%, Zn 19%"}, {"frequency_cm-1": 122, "symmetry": "A′ (⊥ b)", "relative_intensity": 0, "raman_active": true, "kinetic_energy": "Te 83%"}, {"frequency_cm-1": 128, "symmetry": "A′ (⊥ b)", "relative_intensity": 0, "raman_active": true, "kinetic_energy": "Te 79%, Zn 21%"}, {"frequency_cm-1": 171, "symmetry": "A′ (⊥ b)", "relative_intensity": 10, "raman_active": true, "kinetic_energy": "Zn 72%, Te 27%", "motion": "stretches Zn–Te"}, {"frequency_cm-1": 173, "symmetry": "A′ (⊥ b)", "relative_intensity": 13, "raman_active": true, "kinetic_energy": "Zn 73%, Te 25%", "motion": "stretches Zn–Te"}, {"frequency_cm-1": 174, "symmetry": "A″ (∥ b)", "relative_intensity": 14, "raman_active": true, "kinetic_energy": "Zn 60%, Te 40%", "motion": "stretches Zn–Te"}, {"frequency_cm-1": 175, "symmetry": "A′ (⊥ b)", "relative_intensity": 31, "raman_active": true, "kinetic_energy": "Zn 62%, Te 37%", "motion": "stretches Zn–Te"}, {"frequency_cm-1": 175, "symmetry": "A″ (∥ b)", "relative_intensity": 15, "raman_active": true, "kinetic_energy": "Zn 60%, Te 40%", "motion": "stretches Zn–Te"}, {"frequency_cm-1": 177, "symmetry": "A″ (∥ b)", "relative_intensity": 0, "raman_active": true, "kinetic_energy": "Zn 58%, Te 42%", "motion": "stretches Zn–Te"}, {"frequency_cm-1": 178, "symmetry": "A′ (⊥ b)", "relative_intensity": 88, "raman_active": true, "kinetic_energy": "Zn 63%, Te 37%", "motion": "stretches Zn–Te"}, {"frequency_cm-1": 178, "symmetry": "A″ (∥ b)", "relative_intensity": 100, "raman_active": true, "kinetic_energy": "Zn 63%, Te 37%", "motion": "stretches Zn–Te"}, {"frequency_cm-1": 181, "symmetry": "A′ (⊥ b)", "relative_intensity": 88, "raman_active": true, "kinetic_energy": "Zn 63%, Te 35%", "motion": "stretches Zn–Te"}, {"frequency_cm-1": 182, "symmetry": "A′ (⊥ b)", "relative_intensity": 24, "raman_active": true, "kinetic_energy": "Zn 60%, Te 37%", "motion": "stretches Zn–Te"}, {"frequency_cm-1": 185, "symmetry": "A′ (⊥ b)", "relative_intensity": 21, "raman_active": true, "kinetic_energy": "Zn 62%, Te 36%", "motion": "stretches Zn–Te"}, {"frequency_cm-1": 187, "symmetry": "A′ (⊥ b)", "relative_intensity": 9, "raman_active": true, "kinetic_energy": "Zn 65%, Te 34%", "motion": "stretches Zn–Te"}, {"frequency_cm-1": 196, "symmetry": "A″ (∥ b)", "relative_intensity": 38, "raman_active": true, "kinetic_energy": "Mn 68%, Te 32%", "motion": "stretches Mn–Te"}, {"frequency_cm-1": 197, "symmetry": "A′ (⊥ b)", "relative_intensity": 28, "raman_active": true, "kinetic_energy": "Mn 63%, Te 31%", "motion": "stretches Mn–Te"}, {"frequency_cm-1": 207, "symmetry": "A′ (⊥ b)", "relative_intensity": 23, "raman_active": true, "kinetic_energy": "Mn 73%, Te 24%", "motion": "stretches Mn–Te"}]}, "structure": {"cell": {"a": 14.362, "b": 4.313, "c": 10.618, "beta": 119.38}, "sites": [["Zn", "2a", 0, 0, 0], ["Zn", "2a", 0.1998, 0, 0.7959], ["Zn", "2a", 0.403, 0, 0.6063], ["Zn", "2a", 0.6041, 0, 0.4026], ["Mn", "2a", 0.802, 0, 0.2013], ["Te", "2a", 0.0065, 0, 0.2525], ["Te", "2a", 0.1969, 0, 0.0425], ["Te", "2a", 0.4003, 0, 0.8526], ["Te", "2a", 0.6002, 0, 0.6486], ["Te", "2a", 0.8039, 0, 0.458]], "relaxed_in": "r²SCAN+rVV10", "starting_structure": "a guess, made by putting other elements into another crystal's structure, and relaxing or resizing it with learned potentials"}, "ground_state": {"method": "r²SCAN+rVV10", "program": "dft", "energy_above_hull_meV_per_atom": 11, "magnetic_order": "antiferromagnetic"}, "notes_on_the_results": {"notes": ["Those differ slightly, which adds to the error of any difference between the runs, and can by itself fail a check.", "HSE06 gave no electronic permittivity. The response to a field didn't converge with the k-points of our usual mesh, and no finer one was run. So PBEsol stood in for HSE06, with a U of 3.9 eV on Mn. In our tests PBEsol+U's value was 8 to 34% above HSE06's in seven magnets, and 81% in one with a narrow gap, so it doesn't compare well with another crystal's in HSE06.", "The second strongest line, at 178 cm⁻¹, is 88% as strong as the strongest, so a small error could make them change places.", "The Born charges, as means over directions and each element's atoms, are 2.02 for Zn, 1.74 for Mn and −1.96 for Te.", "The remaining notes are on the crystal's structure and ground state.", "The ground state's band edges weren't searched for again with spin–orbit coupling, so its gap with that may be too wide."]}, "run_times": {"this_property": ["r²SCAN+rVV10 finite-difference Γ-point phonons with their ground state (20 atoms, 36 k-points, spin-polarised): 29 min on 16 vCPUs (Intel Xeon).", "r²SCAN+rVV10 single point with Berry-phase polarisation, 61 runs (20 atoms, 48 k-points, spin-polarised): 32 s to 4.4 min each on 16 vCPUs, summing to 84 min.", "HSE06 single point (20 atoms, 12 k-points, spin-polarised): 1.7 min on 16 vCPUs (Intel Xeon).", "HSE06 DFPT permittivity and Born charges with their ground state (20 atoms, 12 k-points, spin-polarised): 57 min on 32 vCPUs (Intel Xeon).", "PBEsol+U single point (20 atoms, 18 k-points, spin-polarised): 44 s on 4 vCPUs (Intel Xeon).", "PBEsol+U single point (20 atoms, 80 k-points, spin-polarised): 39 s on 16 vCPUs (Intel Xeon).", "PBEsol+U single point with band energies, 2 runs (20 atoms, 80 k-points, spin-polarised): 64 s (bands at 7 k-points) and 7.4 min (bands at 106 k-points) on 16 vCPUs (Intel Xeon).", "PBEsol+U DFPT permittivity and Born charges with their ground state (20 atoms, 12 k-points, spin-polarised): 13 min on 16 vCPUs (Intel Xeon).", "PBEsol+U DFPT permittivity and Born charges with their ground state (20 atoms, 60 k-points, further k-points of its own for the field's response, spin-polarised): 17 min on 16 vCPUs (Intel Xeon).", "Together these used 72 vCPU-hours."]}}